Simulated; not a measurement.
{"material": "amorphous Hf₀.₈Ta₀.₂O₁.₂₈N₀.₅₅ on 4H-SiC", "family": "amorphous insulators on GaN and silicon carbide", "design": {"channel": "4H-SiC", "host": "Hf", "guest": "Ta", "share": 0.2, "nitrogen": 0.3}, "what": "band alignment of amorphous Hf₀.₈Ta₀.₂O₁.₂₈N₀.₅₅ on 4H-SiC(0001)", "method": "The line-up is the mean of 10 stacks in r²SCAN, and the insulator's edges are the median of 6 vibrating cells in dielectric-dependent PBE0. All were quenched with the learned potential PET-MAD. The channel's edges are HSE06's, with spin–orbit coupling. The code is our DFT code, but for the channel's lattice and spin–orbit shift and the permittivity, which are VASP's. The interfaces are abrupt, with no interlayer. A stack has a gap if r²SCAN gives it over 0.3 eV at its one k-point. The others are averaged in, and the barriers are unsound if they are the majority. The optical permittivity is from r²SCAN in VASP.", "check_against_measurements": {"summary": "Barriers for holes were compared with 18 photoemission values from three groups, mostly of simple oxides on GaN. A change of insulator within one group's values was 0.63 eV off, against 1.03 eV for predicting no change, but among the metal oxides alone it was hardly better than predicting no change. Barriers for electrons failed the same check (1.6 eV off, no better than no change), and oxynitrides, the interface's own dipole and the other properties are unchecked.", "properties": {"barrier for holes": {"bar": "missed, with an error in a change of 0.63 eV, where 0.5 was allowed and predicting no change gives 1.03", "least_change_taken_as_resolved": "0.65 eV"}}, "failed": {"barrier for electrons": "an error in a change of 1.63 eV, against a bar of 0.50 and 1.60 for predicting no change"}}, "known_limit": "Against 12 measured cases on GaN and SiC, ten of this method's conduction edges were within about 0.8 eV, as often high as low. MgO's was about 3 eV too low, and that of an oxide of Al and Ti 1.5 eV too high. So a change in the barrier for electrons between insulators was no better than predicting none.", "caveats": ["By our own rule, a cell is partly crystallised if its cations' strongest Bragg peak is over half a perfect crystal's. Glassy ones have 0.15 to 0.4 of it, and some lie between.", "The hybrid's gaps of these glasses can miss those of real films by about 2 eV either way. Silica's is 9.9 eV against a measured 8.9 (Afanas'ev and Stesmans, 2000), and MgO's barriers on GaN are 2.3 eV for holes and 0.1 for electrons, against a measured 1.2 and 2.8 (Supardan and colleagues, 2019)."], "against_photoemission": "This very pair wasn't compared. In the check's HfO₂ on 4H-SiC, the insulator's conduction edge over the channel's valence edge is 0.23 eV above one group's measured value, and the barrier for holes is 0.57 eV above one group's measured value. Nitrogen moves the valence edge, and this design may miss by another amount.", "percent_of_stacks_with_a_gap": 100.0, "channel_gap_ev": 3.137, "values": {"electron_barrier_ev": -0.095, "hole_barrier_ev": 1.07, "insulator_gap_ev": 4.112, "density_g_cm3": 9.264, "optical_permittivity": 5.104}, "standard_errors_of_sampling": {"electron_barrier_ev": 0.155, "hole_barrier_ev": 0.114, "insulator_gap_ev": 0.177, "density_g_cm3": 0.086, "optical_permittivity": 0.044}, "partly_crystallised_but_counted_with_the_rest": {"stacks": "1 of 10", "cells_of_the_glass": "1 of 6"}, "definitions": "The barrier for holes is the channel's valence edge less the insulator's, and that for electrons is the insulator's conduction edge less the channel's. By our own rule, the glass's valence edge passes over one filled level for every 20 anions, which in oxides usually puts it 0.2 to 0.7 eV under the highest, and with nitrogen can put it further. Its conduction edge passes over up to as many empty levels that are spread over fewer than ten atoms.", "run_times": ["r²SCAN and HSE06 on the channel's crystal in our DFT code (8 atoms): 8 s on 16 vCPUs (Intel Xeon).", "melt, quench and vibrations of the glass with PET-MAD, 6 runs (99 atoms): 2,297 to 2,352 s each on 4 vCPUs (AMD EPYC).", "r²SCAN relaxation of the glass in our DFT code, 6 runs (99 atoms): 277 to 513 s each on 16 vCPUs (Intel Xeon).", "levels of the glass in our DFT code, once with HSE06 and twice with dielectric-dependent PBE0, 6 runs (99 atoms): 551 to 1,464 s each on 16 vCPUs (Intel Xeon).", "melt and quench of the insulator on the channel with PET-MAD, 10 runs (277 atoms): 806 to 3,951 s each on 16 vCPUs (AMD EPYC, Intel Xeon).", "r²SCAN relaxation of the stack in our DFT code, 10 runs (373 atoms): 247 to 814 s each on 16 vCPUs (Intel Xeon)."]}